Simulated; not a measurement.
{"formula": "Cs2MoSe4", "space_group": "Pnma", "property": "lattice thermal conductivity", "of": {"temperature_K": 600}, "method": {"name": "the phonons' Boltzmann equation with three-phonon, four-phonon and isotope scattering, and wave-like tunnelling between branches, on forces from r²SCAN+rVV10", "program": "The DFT code, phono3py 4.13 and FourPhonon 1.3, with our own scripts for the force constants", "known_error": "In our tests near 300 K, some in PBEsol, crystals that were too anharmonic for this method or had imaginary modes came out at 0.3 to 4 times the measured value."}, "notes": ["The crystal is taken as perfectly ordered, and any mixing of its elements on one kind of site, as in a solid solution, would usually lower the conductivity, and greatly if their masses differ widely.", "An element's sites are numbered in the order in which the structure lists them.", "Wavevectors q are in the reciprocal axes of the conventional cell.", "The remaining notes are on the crystal's structure and ground state.", "The gap in r²SCAN+rVV10 is typically 20 to 30% too narrow, by our tests."], "caution": "Some of these results are doubtful; see the notes after them.", "values": {"conductivity_W_per_m_K": null}, "structure": {"cell": {"a": 10.344, "b": 7.436, "c": 13.044}, "sites": [["Cs", "4c", 0.0413, 0.25, 0.1616], ["Cs", "4c", 0.3404, 0.25, 0.8961], ["Mo", "4c", 0.2489, 0.25, 0.5797], ["Se", "4c", 0.2087, 0.25, 0.4054], ["Se", "4c", 0.4698, 0.25, 0.6124], ["Se", "8d", 0.1552, -0.0014, 0.652]], "relaxed_in": "r²SCAN+rVV10", "starting_structure": "a calculated one from the Materials Project"}, "ground_state": {"method": "r²SCAN+rVV10", "program": "dft", "energy_above_hull_meV_per_atom": 0, "magnetic_order": "none"}, "notes_on_the_results": {"notes": ["The conductivity isn't settled, since at 600 K the calculated widths of its phonons are on average 12.3% of their frequencies, and we trust this perturbation theory only up to 8%. Without four-phonon scattering, whose calculated rates are unsure once they are so high, the mean width would be 5.9%. The fitted force constants give no imaginary phonon.", "The solution itself came to 0.23 W/(m K), as a mean over directions. That and the figures below may be far off, and count as no values. In our tests, crystals that were too anharmonic mostly came out at 0.4 to 0.9 times their measured conductivities, but CuI at 4 times. The force constants were fitted to the forces in 50 randomly displaced supercells, with Born charges found by perturbation theory with r²SCAN.", "By direction, the solution came to 0.21 W/(m K) along a, 0.28 along b and 0.20 along c.", "The heat capacity is 1.14 MJ/(m³ K). In displacements as large as classical thermal motion's, the cubic forces are 29% of the harmonic ones. The strongest bonds set that figure, which says little of a loosely held atom. Over all the modes, most of which carry little heat, the phonons' widths are on average 12.3% of their frequencies, and would be 5.9% without four-phonon scattering. Four-phonon collisions make 24% of the scattering of those that carry the heat.", "Half of the heat is carried by phonons below 19 cm⁻¹, and nine tenths below 40, in a spectrum that reaches 366 and whose widest gap runs from 126 to 272. Half is carried by free paths of over 5.0 nm, in modes that hold 0.61% of the heat capacity. Half is carried by phonons that are faster than 1.3 km/s, and half by those that live longer than 3.4 ps. These medians follow whichever modes still carry the heat, so more scattering can raise them.", "By frequency, in steps of 10 cm⁻¹ from zero, the shares of the heat are 16, 41, 23, 10, 4 and 2%, with 4% above 60. By branch, counted from the lowest at each wavevector, the first 6 carry 25, 25, 18, 4, 3 and 4%, and the other 78 together 20%.", "These are the 8 modes with the largest shares of the heat on this mesh of 225 wavevectors, each with its number of equivalent wavevectors, its frequency, speed and lifetime, and their joint share: branch 3 at q = (0, 0, 1/5), ×2, 13 cm⁻¹, 2.4 km/s, 9.2 ps, 3.1%; branch 2 at q = (0, 0, 1/5), ×2, 7 cm⁻¹, 1.4 km/s, 26 ps, 2.9%; branch 3 at q = (1/5, 0, 1/5), ×4, 20 cm⁻¹, 2.2 km/s, 5.4 ps, 2.9%; branch 1 at q = (1/5, 0, 0), ×2, 9 cm⁻¹, 1.3 km/s, 20 ps, 2.6%; branch 3 at q = (0, 1/9, 0), ×2, 14 cm⁻¹, 2.6 km/s, 7.0 ps, 2.5%; branch 2 at q = (0, 1/9, 0), ×2, 7 cm⁻¹, 1.3 km/s, 25 ps, 2.5%; branch 1 at q = (0, 1/9, 1/5), ×4, 10 cm⁻¹, 1.3 km/s, 14 ps, 2.5%; branch 2 at q = (1/5, 0, 0), ×2, 9 cm⁻¹, 1.3 km/s, 18 ps, 2.3%. The modes nearest Γ also stand for the longer waves that the mesh misses, so their shares, and those of the lowest frequencies, depend on the mesh. The four-phonon rates are sampled at random, so the lifetime and share of a mode that is scattered mostly that way can be far off.", "It would be 22% higher without four-phonon scattering, the same with one isotope of each element, and the same by relaxation times, which treat every collision as resisting the flow. Tunnelling between modes gives 53% of it, or 0.12 W/(m K), which is left out of the shares of the heat above. Our own correction for the longest sound waves, which phono3py's mesh samples poorly, gives 8% of the conductivity. In grains of 100 nm, whose walls scatter every phonon, it is 0.22 W/(m K), or 96% as much. That includes 0.12 W/(m K) of tunnelling, which was calculated again with the walls' scattering added to the modes' widths. Of the heat in those grains, tunnelling aside, half is carried below 19 cm⁻¹ and nine tenths below 42, and the lowest three branches carry 66%. With tunnelling, the conductivity within such a grain is 0.20 W/(m K) along a, 0.27 along b and 0.19 along c. Tunnelling isn't calculated again for the mean values without four-phonon scattering and with one isotope of each element, but is held at 0.12 W/(m K).", "By the fitted force constants, the lowest optical mode at Γ is 19 cm⁻¹, with 52% of its kinetic energy on Se (38% on Se3) and 39% on Cs (33% on Cs2); and the lowest mode of the waves that double the cell, at q = (0, 0, 1/2), is 14 cm⁻¹, moving the atoms mostly along b, with 49% of its kinetic energy on Se (26% on Se3 and 14% on Se2), 36% on Cs (19% on Cs1 and 17% on Cs2) and 15% on Mo. Under 40 cm⁻¹ the fit can be off by tens of cm⁻¹, and can hide a weak instability. A mode can be low because its atoms are heavy, so these shares needn't show which atom is held most loosely.", "At 600 K its phonons are strongly damped. Heat then also shifts their frequencies, which is left out, and can change the value by a third or more.", "A separate calculation of its harmonic spectrum, by frozen waves, found no imaginary mode at its own wavevectors."]}, "run_times": {"this_property": ["Drawing of randomly displaced supercells: 2 s on 4 vCPUs (AMD EPYC).", "r²SCAN+rVV10 single point, 54 runs: from 26 s (84 atoms, 3 k-points) to 4.5 min (140 atoms, 2×2×2 k-mesh) on 16 vCPUs (Intel Xeon), summing to 65 min.", "r²SCAN DFPT permittivity and Born charges with their ground state (28 atoms, 24 k-points, further k-points of its own for the field's response): 2.7 min on 16 vCPUs (Intel Xeon).", "phono3py and FourPhonon, phonon Boltzmann transport with three-phonon scattering and randomly sampled four-phonon processes, after a fit of force constants to given forces (28 atoms, 225 three-phonon q-points): 5.7 min on 16 vCPUs (AMD EPYC).", "Together these used 20 vCPU-hours."]}}